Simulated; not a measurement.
{"property": "migration barrier, by several methods", "host": "ZnSe", "host_structure": "zinc-blende", "defect": "interstitial Ga", "charge": 3, "unpaired_electrons": 0, "definition": "The highest point of the lowest path that was found on which the guest can travel without end in at least one direction, counted from the defect's lowest form (a form is a relaxed local minimum), at a fixed charge and spin. As for diffusion in equilibrium, the path needn't pass through that form, though a guest that starts there has to get out of it first. The guest may take a host atom's site while that atom stays beside it (within 3.3 Å for the lowest form, unless the path has a lower one, and about 4.7 Å on the way, or 0.3 Å more in the larger cell). It leaves out the energy to form the defect, and any trapping at others. That path is r²SCAN's, for travel in all three dimensions. A rough first look in r²SCAN tried the charges +3 and +1. This one was taken as the lowest of those over part of the gap. It needn't be the stable one at a given Fermi level.", "in_every_method": "The structures are r²SCAN's, in fixed supercells on the host's r²SCAN lattice, and the other methods' values are at those. A method shares the doubts of those that it builds on. There is no zero-point, thermal or spin–orbit term, and the two functionals have no added dispersion term. The values are for supercells with no spin polarisation, and a state with opposite moments on two parts of the defect can be lower. A charged cell has a uniform background, and no correction, which would nearly cancel in a barrier.", "check_against_measurements": "Only the two functionals were set against measurements of anything like this defect. The search can miss a lower form or path, which no later method would mend, and a measured barrier can include trapping or be along a harder direction.", "methods": [{"method": "r²SCAN", "program": "dft", "how": "Plane-wave PAW DFT, on the host's r²SCAN lattice, with the supercell fixed and all atoms free. Forms were relaxed from many starts and joined by climbing-image elastic bands, in r²SCAN at 420 eV, in 64 sites with 2×2×2 k-points. The search then went on from its low forms and hops in 128 sites with one mean-value k-point. In all it took 66 relaxations and 35 bands in r²SCAN. r²SCAN's barrier is from single points on the deciding structures, at 520 eV with 2×2×2 k-points. Those runs were made earlier, and aren't among the times below.", "known_error": "It missed 10 loosely measured barriers of interstitials, most in nitrides, by 0.43 eV on average (at worst 1.15 too low).", "barrier_eV": 1.9}, {"method": "HSE06", "program": "dft", "how": "r²SCAN's value, plus the change from r²SCAN to HSE06 in self-consistent single points, in 64 sites at 520 eV with 2×2×2 k-points.", "known_error": "With its own structures it did about as well as r²SCAN on those.", "barrier_eV": 1.98}, {"method": "RPA+ on r²SCAN's orbitals", "program": "dft", "how": "r²SCAN's value, plus the change from r²SCAN to exact exchange with random-phase correlation and a local short-range correction, evaluated once on r²SCAN's orbitals. That is for the whole cell of 64 sites at 500 eV, without the cores' correlation, at the one k-point (½, ½, 0).", "known_error": "It wasn't checked on this sort of defect, and was no nearer than r²SCAN to other guests' measured barriers. Another k-point moved its change by up to 0.24 eV in a test with a small gap, and by 0.03 or less in four others.", "barrier_eV": 2.0, "each_run_with_its_scf": ["36.0 minutes on 32 vCPUs, with 26 GiB", "44.8 minutes on 32 vCPUs, with 26 GiB"]}, {"method": "RPA+ on HSE06's orbitals", "program": "dft", "how": "HSE06's value, plus the change from HSE06 to exact exchange with random-phase correlation and a local short-range correction, evaluated once on HSE06's orbitals. That is for the whole cell of 64 sites at 500 eV, without the cores' correlation, at the one k-point (½, ½, 0).", "known_error": "It wasn't checked on this sort of defect, and was no nearer than r²SCAN to other guests' measured barriers. Other k-points moved its change by up to 0.05 eV in five hops in Si and Ge.", "barrier_eV": 2.0, "each_run_with_its_scf": ["38.5 minutes on 32 vCPUs, with 33 GiB", "59.9 minutes on 32 vCPUs, with 33 GiB"]}, {"method": "CCSD(T) embedded in RPA+", "program": "dft", "how": "The value in RPA+ on HSE06's orbitals, plus the change when coupled cluster with singles, doubles and perturbative triples replaces it for a region around the defect, in the same cell and at the same k-point. It keeps about 8 to 11 virtual natural orbitals for each occupied one, with an MP2 correction for more. The rest of the crystal stays in RPA+.", "known_error": "It wasn't checked on this sort of defect, and was no nearer than r²SCAN to other guests' measured barriers. A larger region or more virtual orbitals moved it by up to 0.03 eV in five simple closed-shell hops.", "why_null": "It wasn't run, since a region of whole shells, with all the nearest neighbours of the atoms that change, would have over about 48 occupied orbitals, the limit that was set for these machines' memory.", "barrier_eV": null}], "structures": {"about": "r²SCAN's places in the smaller cell, in Å, of the atoms near the change, at the minimum and then at the saddle, where like atoms are paired by nearness. The saddle needn't lie beside the minimum, so the arrows needn't show a single hop, and an atom's periodic image may be nearer to the guest than the place that is shown.", "unit_cell_ang": [[5.666, 0.0, 0.0], [0.0, 5.666, 0.0], [0.0, 0.0, 5.666]], "supercell_ang": [[0.0, -11.332, 0.0], [-11.332, 0.0, 0.0], [0.0, 0.0, -11.332]], "atoms": ["Ga 0.00 0.00 0.00 → -0.71 -1.36 -0.85", "Zn -2.87 2.87 2.86 → -0.44 0.77 0.85", "Se 1.42 1.40 1.40 → 1.56 1.59 1.60", "Se 1.39 -1.39 -1.40 → 1.53 -1.53 -1.54", "Se -1.40 -1.41 1.40 → -1.45 -1.41 1.47", "Se -1.40 1.40 -1.41 → -1.39 1.18 -1.36", "Se -4.28 4.28 4.28 → -4.26 4.26 4.27", "Se -1.43 4.27 1.42 → -1.42 4.26 1.38", "Se -1.43 1.43 4.26 → -1.42 1.49 4.24", "Se -4.27 1.43 1.42 → -4.33 1.45 1.41", "Se -1.45 -4.23 -1.41 → -1.40 -4.01 -1.40", "Zn -0.04 -2.84 -2.84 → 0.11 -2.88 -3.13", "Zn -5.82 2.85 2.85 → -5.71 2.88 2.87", "Zn -2.85 5.83 2.86 → -2.84 5.63 2.86", "Zn -2.86 2.86 5.82 → -2.85 2.89 5.70", "Zn -2.86 2.86 -0.10 → -2.93 2.87 0.06", "Zn -2.86 -0.09 2.86 → -3.05 0.20 3.00", "Zn 0.10 2.86 2.85 → 0.03 2.99 2.93", "Zn -2.87 -2.84 -0.02 → -3.16 -2.90 -0.03"]}, "run_times": ["r²SCAN single point, in the DFT code, 2 runs (65 atoms): 24 to 37 s each on 16 vCPUs (AMD EPYC).", "HSE06 single point, in the DFT code, 2 runs (65 atoms): 161 to 184 s each on 16 vCPUs (AMD EPYC).", "RPA+ single point on r²SCAN's orbitals, in the DFT code, 2 runs (65 atoms): 2,161 to 2,691 s each on 32 vCPUs (AMD EPYC).", "RPA+ single point on HSE06's orbitals, in the DFT code, 2 runs (65 atoms): 2,309 to 3,596 s each on 32 vCPUs (AMD EPYC, Intel Xeon)."]}